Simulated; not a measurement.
{"formula": "AgBSe2", "space_group": "P-1", "property": "surface energy and band edges", "of": {"face": "(-1 1 1)", "termination": "Ag, with Se at 0.66 Å beneath it as cut"}, "method": {"name": "r²SCAN+rVV10 on a slab, with HSE06 for the band edges that are marked so", "program": "dft", "known_error": "In our tests on ten faces, ionisation energies were on average 0.4 eV off in HSE06 and 0.8 in r²SCAN, and up to 1.1 and 1.7 too low (MgO), and seven faces' affinities 0.3 and 0.4 eV off on average, and up to 0.9 and 1.2; the surface energy is untested."}, "notes": ["Layers, chains or molecules can stay where the learned potential left them, with forces under the limit, so the outer atoms' moves are unsure.", "The cut breaks 7.2 Ag–Se (2.76 to 2.93 Å) and 3.6 Ag–B (2.42 Å) bonds per nm², besides 1.8 Ag–Ag (2.84 Å) contacts, for the two new faces together.", "The slab is bare and stoichiometric. A learned potential (PET-OMat) chose its cut and starting positions, from which r²SCAN+rVV10 relaxed it, with its middle held. A reconstruction may have been missed.", "The remaining notes are on the crystal's structure and ground state.", "r²SCAN+rVV10 puts Cu's and Ag's filled d levels too high, so such a compound's gap is typically 0.6 to 1.1 eV too narrow, and can close."], "caution": "Some of these results are doubtful; see the notes after them.", "values": {"surface_energy_J_per_m2": 0.25, "ionisation_energy_eV": 5.38, "electron_affinity_eV": 4.26, "ionisation_energy_hse06_eV": 5.67, "electron_affinity_hse06_eV": 4.0, "gap_at_face_eV": 1.12, "tensile_surface_stress_averaged_over_directions_N_per_m": 0.0, "outer_atoms_move_out_from_slab_middle_A": {"Ag": -0.78}}, "structure": {"cell": {"a": 4.411, "b": 7.189, "c": 7.056, "alpha": 59.59, "beta": 85.59, "gamma": 88.16}, "sites": [["Ag", "2i", 0.245, 0.1204, 0.5056], ["B", "2i", 0.1033, 0.5802, 0.6024], ["Se", "2i", 0.1013, 0.7085, 0.2771], ["Se", "2i", 0.2682, 0.6894, 0.7714]], "relaxed_in": "r²SCAN+rVV10", "starting_structure": "a calculated one from the Alexandria database", "slab": {"atoms": 48, "thickness_A": 20.9, "surface_cell": {"a": 7.08, "b": 8.55, "gamma": 66.0}}}, "ground_state": {"method": "r²SCAN+rVV10", "program": "dft", "energy_above_hull_meV_per_atom": 117, "magnetic_order": "none"}, "notes_on_the_results": {"notes": ["Relaxing moves Ag atoms by up to 2.2 Å, so the values are of a face that has rearranged, and may no longer end as it was cut.", "The remaining notes are on the crystal's structure and ground state.", "Another structure of this formula, one built by analogy with a form of CuBSe₂, in space group I-42d, lies 71 meV per atom below the crystal."]}, "run_times": {"this_property": ["The learned potential PET-OMat, first guess at the structure, which DFT may not use (8 atoms): 13 s on 4 vCPUs (AMD EPYC).", "The learned potential PET-OMat, screening and relaxations of candidate slabs, 3 runs (at most 128 atoms): from 62 s (1 face) to 2.9 min (12 faces) on 16 vCPUs, summing to 5.0 min.", "r²SCAN+rVV10 relaxation in a fixed cell, 8 runs (cell with vacuum): from 11 s (24 atoms, 12 k-points, 5 steps) to 65 s (40 atoms, 8 k-points, 6 steps) on 16 vCPUs, summing to 5.2 min.", "r²SCAN+rVV10 single point, 9 runs (cell with vacuum): from 7 s (24 atoms, 15 k-points) to 49 s (32 atoms, 9 k-points) on 16 vCPUs, summing to 3.5 min.", "r²SCAN+rVV10 single point, 6 runs: from 14 s (8 atoms, 60 k-points) to 30 s (24 atoms, 3 k-points, cell with vacuum) on 4 vCPUs (Intel Xeon), summing to 2.2 min.", "r²SCAN+rVV10 single point with band energies, 4 runs (cell with vacuum): from 26 s (32 atoms, 15 k-points, bands at 35 k-points) to 97 s (40 atoms, 10 k-points, bands at 26 k-points) on 16 vCPUs, summing to 3.5 min.", "r²SCAN+rVV10 single point with band energies, 2 runs (8 atoms, bands at 1 k-point): 13 s (45 k-points) and 21 s (96 k-points) on 4 vCPUs (Intel Xeon).", "HSE06 single point with band energies (8 atoms, 96 k-points, bands at 1 k-point): 35 s on 16 vCPUs (AMD EPYC).", "HSE06 single point, 4 runs (cell with vacuum): from 21 s to 46 s (both of those: 24 atoms, 3 k-points) on 16 vCPUs, summing to 2.2 min.", "Together these used 5.5 vCPU-hours.", "These runs were for 4 cuts of its faces together."]}}